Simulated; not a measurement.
{"formula": "Y2Nb2C3", "space_group": "C2/m", "property": "optical response and colour of a metal", "method": {"name": "r²SCAN", "program": "dft", "known_error": "In our tests on 21 metals, its reflectance near 633 nm missed the measured one by 4 percentage points in the median, but by 19 to 28 in copper, TiN and AuAl₂, and in an earlier test by 38 in VN."}, "notes": ["The spectrum is that of independent particles, without local fields or spin–orbit coupling. The free electrons' damping isn't calculated, but taken as 0.1 eV. The transitions between bands are smeared by 0.1 eV, and their lifetimes, which would smooth peaks and dips, are left out.", "A reflectance is a flat surface's at normal incidence, and the colour is that of its mirror reflection in daylight. They and ε are means over polarisations. The film is free-standing and has that mean ε, and the sunlight is AM1.5G. The sphere is far smaller than the wavelength, and a value for a range is a mean over photon energy.", "The lowest plasmon is taken as the first energy at which ε₁ rises through zero with an ε₂ under 2, or under 5 if that zero is sharp. The strongest peak of energy loss can lie far higher. Over 8 eV ε₁ often grazes zero, so the plasmon can be many eV wide, and another zero could have counted. Its energy hasn't been tested against measurement."], "values": {"unscreened_plasma_energy_of_free_electrons_eV": 3.15, "least_unscreened_plasma_energy_over_polarisations_eV": 2.03, "polarisation_of_plasmon_and_onset": "in the direction in which the crystal conducts best", "lowest_plasmon_eV": 16.46, "interband_onset_eV": null, "reflectance_percent": {"450 nm": 38, "550 nm": 40, "633 nm": 48, "650 nm": 48}, "permittivity_at_633_nm": {"ε1": 2.0, "ε2": 15}, "interband_ε2": {"0.5 eV": 14, "0.75 eV": 24, "1 eV": 26, "1.25 eV": 20, "1.5 eV": 18, "2 eV": 14, "3 eV": 11, "5 eV": 8.0}, "colour_CIELAB": {"L*": 71, "a*": 3, "b*": 4, "C*": 6}, "sunlight_absorbed_by_an_opaque_piece_percent": 52, "daylight_through_a_10_nm_film_percent": 35, "width_of_hyperbolic_range_eV": 0.05, "absorption_of_a_small_sphere_in_water_um2_per_um3": {"400 to 700 nm": 17, "700 to 1350 nm": 6.4}, "mean_interband_ε2_from_800_to_2500_nm": 21}, "structure": {"cell": {"a": 11.722, "b": 3.407, "c": 5.794, "beta": 108.24}, "sites": [["Y", "4i", 0.389, 0, 0.1639], ["Nb", "4i", 0.1486, 0, 0.335], ["C", "2a", 0, 0, 0], ["C", "4i", 0.2549, 0, 0.7302]], "relaxed_in": "r²SCAN", "starting_structure": "a calculated one, made by putting other elements into a structure from the Materials Project or the Crystallography Open Database and relaxing it with the learned potential PET-OMat"}, "ground_state": {"method": "r²SCAN", "program": "dft", "energy_above_hull_meV_per_atom": 5, "magnetic_order": "none"}, "notes_on_the_results": {"notes": ["The free electrons' plasma energy is 3.15 eV (4.3 along b, 2.7 perpendicular to the bc plane and 2.0 along c). The plasmon is given for light polarised in the direction in which the crystal conducts best. That polarisation's ε₁ first rises through zero at 1.26 eV, but with an ε₂ of 18 that is too damped to count as a plasmon. The lowest zero that is sharp, or has little loss, is the plasmon at 16.46 eV.", "Up to 8 eV, the mean ε₂ of the transitions between bands has a local peak of 28 at 0.9 eV. For light polarised in the direction in which the crystal conducts best, the ε₂ of the transitions between bands is already over 1 at 0.3 eV, the lowest energy that is looked at, so no onset is given. A clear window, in which it stays under 1 just above the plasmon, is looked for only where the plasmon lies under 5 eV.", "At 633 nm, by axis, ε is −1.7 + 11i along b, 1.1 + 15i at 30° from a and 6.6 + 19i at 49° from c.", "The absorption of a small sphere of it in water has no strong, clear peak between 0.5 and 5 eV, but rises to 46 μm² per μm³ by 5 eV. The sphere's plasmon needs ε₁ near −3.5 and a small ε₂.", "From 0.53 eV to 0.58 eV the crystal is hyperbolic: ε₁ is negative for one polarisation and positive for another, and in both larger in size than ε₂. The loss matters least at 0.57 eV, where ε is −27 + 23i along b and 21 + 19i nearly perpendicular to the ab plane. Its lower end is set by the positive ε₁, and just beyond it ε is 17 + 18i nearly perpendicular to the ab plane. Its upper end is set by the negative ε₁, and just beyond it ε is −23 + 23i along b."]}, "run_times": {"this_property": ["r²SCAN single point with independent-particle optics (7 atoms, 600 k-points, 85 bands, k·p interpolation between the k-points): 67 s on 4 vCPUs (AMD EPYC)."]}}